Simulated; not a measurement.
{"step": "Ti(cyclo[CCHCHCHCH])(N(CH3)2)3* → Ti(N(CH3)2)3* + cyclo[CCHCHCHCH]*", "face": "C54-TiSi₂(131)", "about": "Part of a network of reactions for the thermal atomic layer deposition of TiSi2 on itself. The slab was cut from the crystal at rev-vdW-DF2's lattice (a = 4.805, b = 8.267, c = 8.541 Å), and is 7.5 Å thick, with its lowest 50% of atoms held and Si and Ti outermost. In rev-vdW-DF2 its surface energy is 10% above that of the lowest face that was tried, (111), at chemical potentials midway between those of the film's equilibria with its two neighbouring solids. In rev-vdW-DF2's tests of this slab with Cl, CO and an adatom, a finer k-mesh than the energies' moved an energy of adsorption by up to 0.01 eV (0.8%), a wider cell (where the site was the same) by 0.008 eV (0.5%), and more held layers by 0.01 eV (0.7%), where the percentages are of those energies' mean size. By rev-vdW-DF2's static energies this ending would take up more Si even at the film's Si-poor limit, so a lone fragment here binds to a face that would probably be partly covered. The film is taken to be this form of the crystal, though it may grow in another, or be amorphous.", "method": "Plane-wave PAW DFT in our DFT code. rev-vdW-DF2 made the structures and vibrations, from starts that learned potentials proposed, and r²SCAN+rVV10, optB88-vdW and RPBE are single points on those structures. optB88-vdW is close kin to rev-vdW-DF2, so their agreement shows little, and RPBE has no dispersion, so it binds large fragments too weakly. A star marks what is adsorbed. Each fragment is alone in its cell on a clean face, where a film that grows is crowded and rough. Energies are electronic, with no zero-point energy unless they say so. The slab is Ti40Si80, with its lowest 60 atoms held, in a cell of 1.84 nm² by 27.5 Å, with a dipole correction. Its k-mesh is 2×2 shifted for structures and 3×3 for energies, which are extrapolated from a Gaussian smearing of 0.2 eV. Each energy had a search for lower electronic states. rev-vdW-DF2's also tested for a magnet, and the other methods have spin only where it found one. Wavenumbers are with the slab held still, so by the reduced mass the stretch of a bond to one of its atoms is too low, by up to about half where that atom is much the lighter. Reactants and products are each at their lowest found, and apart, from runs that aren't among those timed here. Atoms count as bonded within 1.22 times the sum of their covalent radii plus 0.1 Å, and hollows of different stacking aren't told apart.", "search": "The learned potential PET-MAD began 32 scans, and refined the lowest, which it also tried at 24 other places. Another learned potential climbed from 32 copies of the lowest tops. DFT tried 3 of the lowest paths, and a lower one may exist. Moves between sites and conformers are taken to be faster than the step. One calculator jumped between all these structures, which is the likely cause of any warning on its trajectory's energy.", "known_errors": ["Against 15 barriers of small molecules on Ru, Rh, Ir and NiAl, derived from measurements (three are those of functionals that match molecular beams, one of them RPBE), the mean absolute error was 0.41 eV (46% of the mean size) in rev-vdW-DF2, 0.50 (55%) in r²SCAN+rVV10, 0.35 (39%) in optB88-vdW and 0.16 (18%) in RPBE. On average rev-vdW-DF2 put the 7 from the gas 0.56 eV (77%) too low, the 5 splittings on the surface 0.29 eV (31%) too low and the 3 recombinations 0.28 eV (22%) too high. In rev-vdW-DF2, 29 differences between them of over 0.2 eV (0.87 on average) were 58% off, and 86% had the right sign. So rev-vdW-DF2 missed our pass mark (0.2 eV and 25%, with differences under 50% off and 85% right in sign). RPBE met it. Trends between faces are barely tested. No measured case had a halogen, a precursor or a large ligand, or was on Mo or a silicide.", "In all 26 whole reactions that were checked against tabulated enthalpies (of metal halides, carbonyls and RuO₄), all four methods put the way from the gaseous precursor to the film too far uphill, by a mean 1.6 to 1.9 eV a molecule (47% to 57% of the mean size). Their spread doesn't show this error, and how it's shared among the steps is unknown.", "A random 162 steps were searched again on PET-MAD alone, about three times as hard and from another seed. In rev-vdW-DF2 its top was over 0.1 eV lower (about 14% of a typical barrier) in 24, and that much higher in 11. Only 10 of the lower ones were converged saddles that lead to the products, and those were at most 0.5 eV lower.", "As a test of the program alone, VASP made r²SCAN+rVV10 single points on the same structures for 1099 steps of smaller fragments without spin. Its barriers differed from our DFT code's by a mean 0.004 eV (0.6% of their mean size), and by at most 0.03."], "outcome": "The top is a saddle that was converged on DFT's forces, with a negative curvature along its mode. DFT relaxations from its two sides gave the structures before and after it. Those could stop at 0.05 eV/Å, so either may be a shelf and no true minimum.", "reaction_energy_eV": {"rev-vdW-DF2": -1.97, "r²SCAN+rVV10": -2.04, "optB88-vdW": -1.93, "RPBE": -2.11, "range": "0.18 eV, 9% of their mean size (0.11 eV without RPBE)", "signs": "agree"}, "in_rev-vdW-DF2": {"apart": {"Ti(cyclo[CCHCHCHCH])(N(CH3)2)3*": "Ti to 1 Si and 2 Ti; N to 1 Ti (×2); C to 1 Ti (×5)", "Ti(N(CH3)2)3*": "Ti to 3 Si and 2 Ti; C to 1 Ti; H to 1 Ti; N to 1 Ti (×2)", "cyclo[CCHCHCHCH]*": "C to 1 Si and 1 Ti; C to 1 Ti (×4)"}, "along_the_path": {"before": {"eV_against_the_top_on_the_structures_mesh": -0.18, "parting_Ti1–C29_Å": 2.27, "bonded": "Ti to 2 Si and 3 Ti; N to 1 Ti (×2); C to 1 Ti; C to 1 Si"}, "top": {"eV_against_the_top_on_the_structures_mesh": 0.0, "parting_Ti1–C29_Å": 2.85, "bonded": "Ti to 2 Si and 3 Ti; N to 1 Ti (×2); C to 1 Ti; C to 1 Si"}, "after": {"eV_against_the_top_on_the_structures_mesh": -0.03, "parting_Ti1–C29_Å": 3.38, "bonded": "Ti to 2 Si and 3 Ti; N to 1 Ti (×2); C to 1 Si and 1 Ti; C to 1 Si; C to 1 Ti"}}, "at_the_top": {"bonds_to_the_slab_Å": {"Ti1–Si(s)": [2.62, 2.67], "Ti1–Ti(s)": [3.13, 3.17, 3.25], "N6–Ti(s)": [2.07], "N24–Ti(s)": [2.15], "C29–Ti(s)": [2.31], "C30–Si(s)": [1.99]}, "own_bonds_Å": {"Ti1–N6": 2.21, "C2–N6": 1.47, "N6–C7": 1.48, "Ti1–N15": 1.94, "C11–N15": 1.45, "N15–C16": 1.45, "Ti1–N24": 2.19, "C20–N24": 1.49, "N24–C25": 1.48, "C29–C30": 1.49, "C30–C32": 1.47, "C32–C34": 1.39, "C29–C36": 1.41, "C34–C36": 1.43}, "bader_charge_e": -1.04, "bader_charges_e": {"Ti1": 1.68, "C2": 0.3, "N6": -1.16, "C7": 0.27, "C11": 0.34, "N15": -1.08, "C16": 0.33, "C20": 0.27, "N24": -1.18, "C25": 0.29, "C29": -0.43, "C30": -0.51, "C32": -0.16, "C34": -0.07, "C36": -0.09}, "work_function_eV": {"clean": 4.37, "with_it": 3.69}, "d_band_centre_of_the_bonded_atoms_when_clean_eV": 1.04, "largest_move_of_a_slab_atom_Å": 0.23, "wavenumbers_cm-1": "32i 49 61 75 80 95 113 116 128 137 144 157 161 172 181 185 194 199 212 218 228 254 261 269 279 292 313 329 330 352 360 389 436 484 496 534 563 632 719 784 796 815 822 867 876 880 929 960 970 986 1019 1033 1039 1048 1052 1060 1069 1075 1089 1095 1110 1115 1125 1156 1176 1193 1216 1220 1301 1338 1372 1378 1379 1395 1400 1404 1406 1411 1418 1419 1423 1432 1435 1438 1442 1449 1453 1454 1461 2855 2861 2862 2867 2882 2885 2891 2900 2911 2915 2926 2948 2956 3001 3019 3024 3050 3053 3067 3072 3098 3105", "structure_Å": "Ti1 0.00 0.00 1.87; C2 -2.79 -0.89 2.74; H3 -3.19 -0.04 2.17; H4 -3.61 -1.64 2.81; H5 -2.54 -0.57 3.77; N6 -1.63 -1.48 2.06; C7 -1.32 -2.75 2.74; H8 -2.22 -3.40 2.77; H9 -0.52 -3.30 2.22; H10 -0.99 -2.57 3.78; C11 1.56 -1.94 3.76; H12 2.62 -1.73 4.00; H13 1.12 -2.46 4.64; H14 1.53 -2.64 2.91; N15 0.85 -0.72 3.46; C16 0.98 0.21 4.58; H17 0.70 -0.29 5.53; H18 0.31 1.07 4.47; H19 2.01 0.59 4.68; C20 0.34 3.01 2.81; H21 0.27 2.96 3.91; H22 1.36 2.76 2.51; H23 0.12 4.05 2.53; N24 -0.64 2.07 2.19; C25 -1.90 2.29 2.93; H26 -2.75 1.78 2.46; H27 -2.15 3.37 2.96; H28 -1.81 1.95 3.98; C29 2.75 0.72 1.62; C30 3.61 -0.48 1.75; H31 3.19 -1.48 1.93; C32 4.89 -0.09 2.33; H33 5.69 -0.77 2.63; C34 4.83 1.28 2.56; H35 5.63 1.90 2.97; C36 3.54 1.76 2.16; H37 3.28 2.81 2.19; Si(s) -0.73 0.21 -0.69; Ti(s) 1.87 1.01 -0.49; Ti(s) -1.51 -2.09 0.09; Ti(s) -0.72 2.63 0.11; Si(s) 1.07 -1.45 -0.03; Si(s) 4.00 -0.58 -0.20"}}, "notes": ["Whatever has over nine atoms other than H is in a wider cell than the rest. Each energy is taken against its own cell's clean slab."], "doubts": ["Some of these results are doubtful; see the notes after them."], "notes_on_the_results": {"doubts": ["Ti(cyclo[CCHCHCHCH])(N(CH3)2)3* has a ring that lies on the slab, and holds its Ti by only one carbon, so it's well on the way to splitting."]}, "run_times": ["a search for a fragment's poses with the learned potential PET-MAD (157 atoms): 1,810 s on 16 vCPUs (AMD EPYC).", "a search for a step's saddles with the learned potential PET-MAD (157 atoms): 3,540 s on 16 vCPUs (AMD EPYC).", "rev-vdW-DF2 search for a saddle and its ends in our DFT code, with the learned potential PET-MAD choosing the steps, 2 runs (157 atoms): 912 to 10,039 s each on 16 vCPUs (AMD EPYC, Intel Xeon).", "rev-vdW-DF2 relaxation of a slab in our DFT code (120 atoms): 102 s on 16 vCPUs (AMD EPYC).", "rev-vdW-DF2 single point on a slab in our DFT code, with a search for lower electronic states, 3 runs (120 to 157 atoms): 76 to 621 s each on 16 vCPUs (AMD EPYC, Intel Xeon).", "r²SCAN+rVV10 single point on a slab in our DFT code, with a search for lower electronic states, 2 runs (120 to 157 atoms): 217 to 273 s each on 16 vCPUs (AMD EPYC).", "optB88-vdW single point on a slab in our DFT code, with a search for lower electronic states, 2 runs (120 to 157 atoms): 85 to 125 s each on 16 vCPUs (AMD EPYC).", "RPBE single point on a slab in our DFT code, with a search for lower electronic states, 2 runs (120 to 157 atoms): 81 to 221 s each on 16 vCPUs (AMD EPYC, Intel Xeon).", "searches for saddles and their ends with a learned potential, and not DFT (157 atoms): 45 s on one shared H100.", "rev-vdW-DF2 force constants of an adsorbate by finite differences in our DFT code, 7 runs (157 atoms): 907 to 2,291 s each on 16 vCPUs (AMD EPYC, Intel Xeon)."]}